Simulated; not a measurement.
{"material": "amorphous SiO₂/largely crystalline HfO₂ with an oxide layer of 75% Eu and 25% Pr", "family": "dipole layers between amorphous silica and largely crystalline hafnia", "design": {"dopant": "Eu", "codopant": "Pr", "share": 25}, "added_cations_1e14_per_cm2": {"Eu": 5.44, "Pr": 1.81}, "method": "Learned potentials made this structure. NEP89 quenched the two films, and PET-MAD relaxed them, and then, with every mass set to 25 u, melted the middle of the stack at 5000 K, held it at 3200 K for 4.5 ps, cooled it to 1400 K in 9 ps and then to 100 K, and relaxed it. r²SCAN in VASP at 420 eV (PAW, Γ point, dipole correction) then relaxed it for up to 12 steps, towards 0.12 eV/Å. Atoms tagged 0 stayed where the potentials put them, and those tagged 2 moved as one body. A threshold shift is the vacuum step of a blank, which is the same stack with a layer of HfO₂, less this stack's. The learned potential is poor for open 4f shells, so it melted Y in place of Eu, and only the DFT relaxation tells the two apart. There Eu is trivalent, with its 4f electrons held in the core, so their levels are left out of the gap. The learned potential is poor for open 4f shells, so it melted La in place of Pr, and only the DFT relaxation tells the two apart. There Pr is trivalent, with its 4f electrons held in the core, so their levels are left out of the gap. Our DFT code has no PAW file of Eu, Gd or Yb with 4f in the core, so VASP calculated these cells. The undoped ones are our DFT code's.", "check_against_measurements": "This method missed its check: for six elements, differences between mean shifts were 0.32 V off, where 0.25 was allowed and predicting no change gives 0.44. That supports a large change's direction, and not its size. The other quantities are unchecked. No measured shift was compared for Eu. No measured shift was compared for Pr.", "limits": "There is no silicon channel, gate metal or fixed charge, and the layer was put at the interface by hand. The potentials have no explicit long-range electrostatics. PET-MAD's energies favour large dipoles more than r²SCAN's do, so it probably exaggerates differences between layers. The slab's free faces can set its gap. The melt's height is fixed by an assumed volume for each oxide, which the added thickness mostly repeats.", "note": "This is one small glass. Its step scatters from glass to glass by 0.6 to 1.2 V, depending on the layer, so only the mean of many is a prediction. A state's shares are of its weight inside VASP's PAW spheres, and another division would give other shares.", "caution": "Some of these results are doubtful; see the notes after them.", "zero_of_the_shifts": "The blank only adds HfO₂ to HfO₂, which should shift nothing, yet its vacuum step lies 0.26 ± 0.05 V from that of the stack with no layer, for an unknown cause. So the zero of these shifts is unsure by about that much, and those from the blank were mostly more negative than the measured ones.", "threshold_shift_of_all_cells_V": {"mean": -0.383, "standard_error": 0.066, "cells": 128, "mean_from_the_stack_with_no_layer": -0.118}, "r2SCAN": {"vacuum_step_hafnia_less_silica_eV": 0.057, "slab_gap_eV": 3.526, "highest_filled_state_shares": {"O": 0.9, "Si": 0.0, "Hf": 0.07, "Eu": 0.03, "Pr": 0.0}, "lowest_empty_state_shares": {"O": 0.22, "Si": 0.08, "Hf": 0.0, "Eu": 0.7, "Pr": 0.0}, "threshold_shift_V": -1.557, "largest_force_left_eV_per_angstrom": 0.243, "dopants": {"Eu": {"effective_coordination_number": 4.98, "oxygen_bond_angstrom": 2.274, "share_of_its_oxygens_on_Si": 0.54, "share_of_its_oxygens_on_Hf": 0.54}, "Pr": {"effective_coordination_number": 5.39, "oxygen_bond_angstrom": 2.437, "share_of_its_oxygens_on_Si": 0.38, "share_of_its_oxygens_on_Hf": 0.62}}, "Si_O_Si_bridges": 40, "oxygens_on_one_Si": 16, "O_O_bonds": 0}, "structure_from_the_learned_potentials": {"cell_angstrom": [10.5, 10.5, 29.0], "elements": "O Si O O O O Si O O O Si O O O Si O O Si O Si O Si O O O Si O Si Si O Si Si O O O O Si O O O O O Si O O O O O Si Si Si Si O O O O O O O O Si O O Si Si Si O O Si O Si O O Hf O Hf Hf Hf Hf O Hf O Hf Hf O O Hf O Hf O Hf O Hf O O Hf O O O Hf O Hf O O O O O O O O O O Hf O O O O O O O O O O O Hf Hf Hf O Hf O O Hf O O O O Hf O Hf O Hf O O O O O Eu Pr O O O O O Eu O O Eu O Pr Eu O Eu O Eu", "tags": "01010000100110100100010101110100001000111101111011010101101111101001001111221122122112121211222211111221222112212122211112221221111212111222212111111111111111111111", "positions_angstrom": [[2.121, 7.28, 5.071], [6.686, 8.506, 9.761], [10.264, 1.556, 7.806], [5.191, 2.965, 12.702], [2.691, 8.242, 7.561], [8.355, 8.876, 6.626], [4.831, 10.38, 5.955], [0.05, 10.174, 5.845], [8.048, 10.126, 16.403], [6.27, 8.581, 8.194], [0.687, 0.964, 6.582], [5.506, 9.314, 10.518], [1.256, 2.334, 9.819], [10.127, 7.461, 5.442], [1.632, 8.099, 11.228], [0.096, 8.623, 7.858], [5.405, 4.219, 6.221], [6.126, 5.445, 9.819], [1.073, 3.748, 7.411], [0.381, 2.865, 8.565], [3.674, 9.359, 5.376], [8.467, 3.418, 10.352], [3.021, 3.514, 5.548], [3.948, 0.45, 16.489], [0.8, 4.905, 5.087], [5.005, 4.541, 12.432], [8.871, 5.749, 13.769], [3.962, 1.882, 12.776], [0.868, 6.426, 5.655], [5.011, 4.973, 10.891], [1.425, 3.586, 5.836], [3.498, 0.993, 8.178], [4.831, 1.484, 5.481], [4.603, 10.494, 7.547], [8.108, 9.197, 10.042], [6.742, 6.724, 6.464], [9.913, 8.779, 6.396], [4.023, 2.496, 7.78], [3.483, 0.505, 9.722], [1.31, 4.252, 11.958], [3.993, 8.588, 15.488], [8.503, 3.97, 11.916], [6.857, 8.356, 6.708], [6.714, 6.916, 10.191], [1.701, 6.883, 12.314], [9.733, 3.76, 9.324], [7.247, 4.282, 9.704], [1.055, 6.288, 7.274], [2.003, 5.407, 12.958], [7.857, 4.593, 13.302], [1.317, 7.613, 8.164], [3.031, 9.558, 16.311], [0.813, 2.128, 5.433], [8.443, 1.812, 10.389], [2.126, 0.716, 7.325], [3.066, 8.856, 11.234], [3.054, 2.455, 11.554], [6.137, 9.443, 5.712], [6.327, 5.229, 13.133], [1.382, 7.429, 9.754], [4.126, 10.035, 10.896], [0.523, 1.723, 12.312], [3.686, 5.277, 13.096], [5.452, 5.758, 6.834], [8.09, 0.99, 15.488], [3.242, 7.932, 6.043], [4.287, 6.706, 6.228], [4.397, 0.398, 12.247], [4.372, 2.923, 6.236], [5.309, 5.519, 8.441], [1.487, 2.686, 11.435], [0.518, 9.25, 11.568], [4.531, 7.385, 20.054], [7.822, 6.005, 18.182], [2.61, 3.402, 21.908], [4.36, 4.816, 22.394], [6.648, 3.548, 16.29], [9.411, 3.381, 19.725], [4.36, 10.063, 22.407], [6.114, 5.928, 22.113], [6.169, 8.499, 19.682], [9.609, 3.398, 21.912], [0.86, 4.813, 22.394], [2.71, 8.451, 19.848], [4.465, 2.051, 20.141], [2.61, 0.676, 22.111], [9.655, 8.516, 19.827], [4.359, 8.689, 23.879], [4.322, 5.957, 18.516], [7.856, 3.441, 23.866], [8.481, 7.227, 15.086], [9.922, 1.67, 18.855], [9.611, 2.147, 23.496], [2.609, 8.65, 21.924], [4.356, 3.444, 23.864], [0.861, 10.062, 22.407], [6.638, 7.927, 14.879], [7.867, 7.379, 19.708], [5.444, 2.27, 17.753], [2.733, 3.261, 19.771], [7.903, 3.482, 14.482], [7.862, 4.814, 22.397], [0.86, 6.248, 23.924], [7.874, 9.887, 20.211], [4.36, 1.005, 23.924], [6.107, 3.404, 21.91], [6.108, 8.651, 21.924], [2.799, 9.372, 17.962], [7.773, 4.621, 20.26], [0.861, 1.004, 23.925], [0.863, 3.442, 23.864], [7.618, 2.094, 19.643], [2.61, 7.395, 23.503], [2.514, 1.601, 18.57], [7.866, 6.248, 23.927], [9.61, 0.671, 22.116], [6.112, 0.676, 22.113], [9.7, 9.71, 18.236], [2.965, 4.198, 18.051], [8.173, 2.068, 16.75], [0.972, 9.542, 20.281], [9.611, 5.926, 22.109], [9.608, 8.647, 21.922], [4.36, 6.249, 23.923], [6.054, 3.304, 19.752], [7.859, 10.061, 22.409], [6.11, 2.152, 23.494], [4.953, 3.988, 15.459], [4.382, 0.707, 18.632], [9.694, 8.498, 14.287], [1.569, 9.882, 15.719], [2.611, 2.152, 23.493], [4.312, 9.863, 20.214], [2.609, 5.928, 22.108], [2.456, 6.693, 19.03], [6.114, 10.05, 18.235], [8.159, 0.516, 18.424], [7.86, 1.002, 23.929], [9.612, 7.394, 23.503], [0.86, 8.689, 23.879], [6.112, 7.397, 23.505], [0.855, 4.085, 20.082], [7.855, 8.688, 23.88], [7.129, 5.526, 16.098], [6.172, 4.621, 18.185], [6.588, 1.096, 14.912], [9.614, 0.07, 10.255], [10.468, 3.206, 14.4], [6.002, 7.232, 18.007], [3.149, 1.916, 14.138], [3.645, 6.257, 16.709], [9.273, 4.512, 18.088], [10.48, 6.879, 19.342], [5.916, 9.737, 15.856], [1.085, 2.406, 16.176], [1.418, 5.109, 14.412], [3.322, 2.711, 16.211], [9.146, 6.959, 16.936], [0.876, 5.78, 17.662], [0.824, 0.642, 17.599], [9.411, 0.995, 14.549], [5.063, 6.333, 15.217], [4.334, 4.606, 20.24], [0.399, 10.055, 13.817]]}, "structure_after_r2SCAN": {"cell_angstrom": [10.5, 10.5, 29.0], "elements": "O Si O O O O Si O O O Si O O O Si O O Si O Si O Si O O O Si O Si Si O Si Si O O O O Si O O O O O Si O O O O O Si Si Si Si O O O O O O O O Si O O Si Si Si O O Si O Si O O Hf O Hf Hf Hf Hf O Hf O Hf Hf O O Hf O Hf O Hf O Hf O O Hf O O O Hf O Hf O O O O O O O O O O Hf O O O O O O O O O O O Hf Hf Hf O Hf O O Hf O O O O Hf O Hf O Hf O O O O O Eu Pr O O O O O Eu O O Eu O Pr Eu O Eu O Eu", "tags": "01010000100110100100010101110100001000111101111011010101101111101001001111221122122112121211222211111221222112212122211112221221111212111222212111111111111111111111", "positions_angstrom": [[2.121, 7.28, 5.071], [6.729, 8.482, 9.751], [10.264, 1.556, 7.806], [5.282, 2.923, 12.645], [2.691, 8.242, 7.561], [8.355, 8.876, 6.626], [4.831, 10.38, 5.955], [0.05, 10.174, 5.845], [8.381, 10.192, 16.261], [6.27, 8.581, 8.194], [0.687, 0.964, 6.582], [5.612, 9.369, 10.508], [1.329, 2.42, 9.773], [10.127, 7.461, 5.442], [1.743, 8.05, 11.174], [0.096, 8.623, 7.858], [5.405, 4.219, 6.221], [6.135, 5.428, 9.81], [1.073, 3.748, 7.411], [0.381, 2.865, 8.565], [3.674, 9.359, 5.376], [8.468, 3.384, 10.258], [3.021, 3.514, 5.548], [4.252, 0.505, 16.287], [0.8, 4.905, 5.087], [5.112, 4.51, 12.424], [9.08, 5.778, 13.48], [4.016, 1.893, 12.666], [0.868, 6.426, 5.655], [5.037, 4.943, 10.881], [1.425, 3.586, 5.836], [3.498, 0.993, 8.178], [4.831, 1.484, 5.481], [4.603, 10.494, 7.547], [8.184, 9.107, 9.976], [6.742, 6.724, 6.464], [9.913, 8.779, 6.396], [4.023, 2.496, 7.78], [3.477, 0.459, 9.703], [1.421, 4.241, 12.064], [4.254, 8.623, 15.256], [8.586, 3.893, 11.802], [6.857, 8.356, 6.708], [6.714, 6.9, 10.185], [1.816, 6.876, 12.296], [9.733, 3.772, 9.265], [7.25, 4.273, 9.645], [1.055, 6.288, 7.274], [2.134, 5.442, 13.006], [8.034, 4.598, 13.168], [1.317, 7.613, 8.164], [3.342, 9.608, 16.115], [0.813, 2.128, 5.433], [8.427, 1.781, 10.224], [2.126, 0.716, 7.325], [3.209, 8.738, 11.137], [3.167, 2.497, 11.418], [6.137, 9.443, 5.712], [6.487, 5.196, 13.014], [1.421, 7.352, 9.73], [4.182, 9.997, 10.851], [0.63, 1.728, 12.196], [3.806, 5.26, 13.101], [5.452, 5.758, 6.834], [8.362, 1.033, 15.312], [3.242, 7.932, 6.043], [4.287, 6.706, 6.228], [4.37, 0.372, 12.204], [4.372, 2.923, 6.236], [5.309, 5.519, 8.441], [1.594, 2.73, 11.384], [0.694, 9.265, 11.42], [4.829, 7.436, 19.822], [8.244, 6.104, 17.897], [2.919, 3.408, 21.678], [4.67, 4.823, 22.164], [6.928, 3.658, 16.201], [9.702, 3.436, 19.496], [4.669, 10.07, 22.178], [6.424, 5.935, 21.884], [6.441, 8.56, 19.437], [9.918, 3.405, 21.682], [1.169, 4.82, 22.164], [3.023, 8.515, 19.635], [4.79, 2.115, 19.941], [2.919, 0.683, 21.882], [9.922, 8.5, 19.617], [4.668, 8.696, 23.649], [4.588, 6.038, 18.328], [8.165, 3.447, 23.637], [8.807, 7.275, 14.783], [10.17, 1.703, 18.672], [9.92, 2.154, 23.266], [2.918, 8.657, 21.694], [4.666, 3.451, 23.635], [1.17, 10.068, 22.178], [6.977, 7.965, 14.593], [8.098, 7.442, 19.435], [5.698, 2.392, 17.551], [3.04, 3.306, 19.581], [8.154, 3.535, 14.383], [8.171, 4.82, 22.167], [1.169, 6.255, 23.695], [8.168, 9.909, 20.01], [4.67, 1.012, 23.694], [6.416, 3.41, 21.68], [6.417, 8.658, 21.694], [3.132, 9.417, 17.759], [8.099, 4.646, 20.064], [1.17, 1.01, 23.696], [1.172, 3.449, 23.635], [7.884, 2.163, 19.4], [2.92, 7.402, 23.273], [2.839, 1.668, 18.387], [8.175, 6.254, 23.698], [9.919, 0.677, 21.886], [6.421, 0.683, 21.884], [9.962, 9.711, 18.071], [3.255, 4.278, 17.884], [8.346, 2.12, 16.565], [1.263, 9.522, 20.035], [9.921, 5.933, 21.88], [9.917, 8.654, 21.693], [4.669, 6.256, 23.693], [6.367, 3.397, 19.555], [8.168, 10.068, 22.18], [6.42, 2.158, 23.265], [5.263, 4.051, 15.299], [4.707, 0.792, 18.45], [9.944, 8.6, 13.996], [1.878, 9.931, 15.536], [2.92, 2.159, 23.263], [4.619, 9.916, 20.0], [2.918, 5.935, 21.879], [2.687, 6.76, 18.876], [6.418, 10.158, 18.061], [8.449, 0.553, 18.254], [8.17, 1.009, 23.699], [9.921, 7.401, 23.273], [1.17, 8.696, 23.649], [6.421, 7.404, 23.275], [1.154, 4.107, 19.848], [8.165, 8.695, 23.651], [7.452, 5.617, 15.914], [6.493, 4.759, 18.016], [6.933, 1.007, 14.58], [9.681, 0.04, 10.176], [10.653, 3.255, 14.318], [6.235, 7.354, 17.693], [3.132, 1.976, 13.982], [3.802, 6.33, 16.556], [9.534, 4.504, 17.812], [10.549, 6.824, 18.982], [6.243, 9.726, 15.684], [1.275, 2.563, 16.121], [1.55, 5.225, 14.477], [3.561, 2.801, 16.08], [9.55, 6.952, 16.58], [1.247, 5.721, 17.402], [1.11, 0.643, 17.445], [9.731, 1.079, 14.458], [5.343, 6.433, 15.082], [4.631, 4.664, 20.021], [0.744, 10.185, 13.637]]}, "notes_on_the_results": {"known_limit": "Where our DFT code holds a lanthanide's 4f shell in the core, it uses pslibrary's PAW files with an added f projector. That projector was set by agreement with VASP, so a repeat in VASP isn't wholly independent. "}, "run_times": ["melt and quench of 2 cells with the learned potential PET-MAD, 64 runs (164 atoms): 2,054 to 5,279 s each on 4 vCPUs (AMD EPYC, Intel Xeon).", "r²SCAN relaxation in VASP, 128 runs (164 atoms): 1,186 to 5,922 s each on 16 vCPUs (AMD EPYC, Intel Xeon).", "HSE06 single point in VASP, 4 runs (164 atoms): 1,214 to 2,394 s each on 16 vCPUs (AMD EPYC)."]}